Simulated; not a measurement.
{"subject": "A step of wet etching: the Ti–O bond of TiF₃–OTi(OH)₃, attacked in water by F⁻, with 3 further water molecules", "context": "The cluster is a free molecule that stands for one site of TiO₂, with no lattice to hold it. A metal starts with at most four neighbours here, fewer than it has in many solids, and so may react far more easily than its film. Its levels include its uptake of water, which is taken to be fast, so they aren't like for like with a nonmetal's. It can take up only the case's own few waters, which it shares with any second metal, so it may still have too few. The etchant is met in ammonium fluoride and buffered HF. Clusters and etchants are crossed systematically, so this needn't be a workable etch, and one step's rate isn't a film's etch rate.", "cluster_smiles": "[OH][Ti]([OH])([OH])[O:2][Ti:1]([F])([F])[F]", "etchant_smiles": "[F-:3]", "numbered_atoms": "1 is the centre, 2 leaves it, and 3 or an atom like it attacks. Protons on N, O, S and halogens are free to move, so the names are of the starting forms.", "total_charge": -1, "method": {"search": "A learned potential (OrbMol-v2), with a correction for the solvent that we fitted to DFT, searched at random for the complexes, intermediates and saddles, with protons passing directly or by way of the other molecules. It kept only paths on which the named etchant breaks the named bond, though a water may bind the centre too, and which leave the cluster's other bonds whole. So an attack by another of the molecules, on another bond or on a capping group may be faster. It also left out structures with a further bridge to a metal, which can be much lower. Most of that search ran on a quicker network that we taught to copy the potential, which then refined the lowest. A second search tried more of the waters on each metal, and other ways of sharing them and their protons, at the minima and saddles of the likelier paths, and a third did so again at those that then seemed to decide the barrier. DFT converged those that seemed clearly lower, and ωB97M-V chose among them. B3LYP-D4 binds each of a metal's ligands about 10 kJ/mol more weakly than ωB97M-V. That, and its liking for H₃O⁺, were then allowed for in choosing those forms, the paths and the side wells. All structures are closed shells, so no path by way of radicals, or of the solid's own electrons and holes, was searched.", "structures_and_vibrations": "B3LYP-D4 in PySCF, in a C-PCM continuum of water with SMD's radii (but at least 2 Å for metals), then converged the lowest candidates, followed each saddle downhill to both its ends by relaxations in short steps, and gave the vibrations, by differences of its forces. Its basis is def2-SVP on H to F, and def2-TZVP on heavier atoms without the main groups' f functions, with diffuse functions on N, chalcogens and halogens. Every structure, vibration and energy here is from DFT or beyond. ", "energies": "Final energies are single points by PySCF, in the def2-TZVPD basis with density fitting, in SMD's continuum of water at 25 °C, with SMD18's radii for Br and I and at least 2 Å for each metal. Elements past Kr have def2's scalar-relativistic core potentials, and there is no other relativity, no spin–orbit coupling and no counterpoise correction. The second continuum is C-PCM, with 1.2 times the van der Waals radii (1.32 Å for H, and at least 2.4 Å for metals) and no surface tensions. The values in a vacuum are on the same structures. There most ions with two or more negative charges don't bind their last electrons, which only the basis holds in. CCSD(T) is a composite estimate of its basis limit in a vacuum, with ωB97M-V's solvation energy added: Hartree–Fock in quadruple zeta, MP2's correlation extrapolated from triple and quadruple zeta (both by PySCF), and Psi4's DLPNO-CCSD(T) less its local MP2 in triple zeta, with its normal cut-offs, but for a tight one on pairs and looser ones on triples. The bases are jun-cc-pV(n+d)Z for H, B to F and Al to Cl, cc-pwCVnZ for the d block, and aug-cc-pwCVnZ less its highest diffuse shell for the heavier p block, with core potentials from Cu on. The d block's outer cores and the heavier p block's d shells are correlated, and other cores are frozen. On 14 small reactions of ours, the local approximation was 0.014 eV (0.6% of their mean size) from canonical CCSD(T) on average, and at most 0.04 eV (3%), and bound every complex a little too weakly.", "charges_and_bond_orders": "Charges, Wiberg's bond orders (both in intrinsic atomic orbitals) and frontier levels are ωB97M-V's in SMD. Atoms are numbered by their lines in that point's own structure, and angles are in degrees.", "free_energies": "A free energy adds to each method's energy the zero-point and thermal terms of a rigid rotor and harmonic oscillator, with Grimme's free-rotor entropy for soft modes, at 1 mol/L. Each state is the lowest arrangement that was found for it, with no symmetry number or entropy of conformers, so values are for one bond. Changes of conformer and of hydrogen bonds, the moves of protons away from an intermediate's centre or within the reactants' and products' complexes, and a metal's uptake of water are all taken to be fast.", "barriers_and_rates": "The barrier is the largest rise in free energy along the path, from the separate reactants, their complex, or any intermediate that is reached before that rise's top. B3LYP-D4, with estimated thermal terms, judges which minima off the path are so reached. But where such a minimum seemed deep enough to raise the barrier, and its way in lay within about 30 kJ/mol of that top, ωB97M-V at 25 °C settles it for all methods. Every method's barrier is along the path that is lowest by ωB97M-V, which needn't be its own lowest. Rates are Eyring's, with no tunnelling or recrossing. The continuum is that of pure water at 25 °C at every temperature, which is a rough stand-in for a hot or concentrated bath, and its own entropy is counted in the energy. Bringing molecules together costs a gas's entropy here, so a barrier from the separate reactants probably grows too fast with temperature, by roughly 15 kJ/mol in 100 K, and these rates give no reliable activation energy."}, "known_errors": "These calculations missed their check against measurements, in every method. On 31 measured rates of molecules in water, ωB97M-V's barriers are 13 kJ/mol (17%) off on average, which is over a hundredfold in rate. It orders 49 of 53 clearly different pairs of molecules' rates rightly, but its differences are about as far off as the measured ones are large. Against 19 etch rates of Si, Ge and their compounds, each taken as one site's barrier, it's 27 kJ/mol (30%) off, and orders only 16 of 21 clear pairs rightly, so it doesn't predict selectivities. Its 22 activation energies are 30 kJ/mol (51%) too low on average. No molecule tested an oxidation, fluoride's attack on Si, or any bond of Si or Ge but Si–O, and nothing tested HfO₂, ZrO₂, a low-k film or any III–V compound but AlN. For metals, ωB97M-V's barriers are 15 kJ/mol (29%) too low on average for eight exchanges on dissolved Al and Ga. Against nine etch rates of metals' oxides they are 44 (54%) too low, and order only 8 of 14 clear pairs rightly. In our own tests, three new searches in place of the one, with an earlier and less thorough way of following them up, moved 102 barriers by 4 kJ/mol (6%) on average, 13 of them by over 10, and by at most 26. Converging and vibrating the structures again in a triple-zeta basis on every atom moved 21 smaller cases' barriers by 1.2 kJ/mol (1.4%) on average, and by at most 4. The forces leave out the grid's response. Adding it, on a finer grid, moved 34 structures' free energies by 0.3 kJ/mol on average (0.4% of a typical barrier), and by at most 3.", "separate_reactants": {"about": "The zero of every level is the cluster alone at 1 mol/L, and the etchant together with its waters at 1 mol/L, each in the continuum. Its metal has taken up no more water there, so the other levels include any that it then binds.", "cluster": {"centre": "Ti6", "centre's_charge": 1.69, "centre's_neighbours": [{"atoms": "Ti6–O5", "group": "O(Ti), which leaves", "length_ang": 1.74, "bond_order": 1.2, "charge": -0.71, "hydrogen_bonds_accepted": 0}, {"atoms": "Ti6–F7", "group": "F", "length_ang": 1.788, "bond_order": 0.81, "charge": -0.5, "hydrogen_bonds_accepted": 0, "angle_from_the_leaving_atom": 109}, {"atoms": "Ti6–F8", "group": "F", "length_ang": 1.787, "bond_order": 0.81, "charge": -0.5, "hydrogen_bonds_accepted": 0, "angle_from_the_leaving_atom": 109}, {"atoms": "Ti6–F9", "group": "F", "length_ang": 1.787, "bond_order": 0.81, "charge": -0.5, "hydrogen_bonds_accepted": 0, "angle_from_the_leaving_atom": 109}], "highest_filled_eV": -11.75, "lowest_empty_eV": 0.03}, "etchant_with_its_waters": {"molecules": "F⁻ + 3 H₂O", "highest_filled_eV": -11.043, "imaginary_modes_counted_as_real_per_cm": ["44i"]}}, "mechanism": "binding first: the metal takes a new group, beside its waters or in place of one, and the bond breaks afterwards", "lowest_path_found": [{"point": "the reactants' complex", "molecules": "Ti₂H₉O₇F₃ + F⁻", "free_energy_at_25_C_kJ_per_mol": {"ωB97M-V": -40.6, "PBE0-D3(BJ)": -24.4, "r²SCAN-D4": -48.5, "LC-ωPBE-D3(BJ)": -23.6, "ωB97M-V in C-PCM": -64.5}, "energy_without_thermal_terms_by_ωB97M-V_kJ_per_mol": -129.8, "centre": "Ti6", "centre's_charge": 1.57, "centre's_neighbours": [{"atoms": "Ti6–O5", "group": "O(Ti), which leaves", "length_ang": 1.765, "bond_order": 1.17, "charge": -0.71, "hydrogen_bonds_accepted": 0}, {"atoms": "Ti6–F7", "group": "F", "length_ang": 1.849, "bond_order": 0.69, "charge": -0.56, "hydrogen_bonds_accepted": 0, "angle_from_the_leaving_atom": 102}, {"atoms": "Ti6–F8", "group": "F", "length_ang": 1.831, "bond_order": 0.74, "charge": -0.53, "hydrogen_bonds_accepted": 0, "angle_from_the_leaving_atom": 100}, {"atoms": "Ti6–F9", "group": "F", "length_ang": 1.874, "bond_order": 0.62, "charge": -0.57, "hydrogen_bonds_accepted": 1, "angle_from_the_leaving_atom": 97}, {"atoms": "Ti6–O11", "group": "OH₂", "length_ang": 2.148, "bond_order": 0.33, "charge": -0.74, "hydrogen_bonds_accepted": 0, "angle_from_the_leaving_atom": 94}, {"atoms": "Ti6–O13", "group": "OH₂", "length_ang": 2.31, "bond_order": 0.21, "charge": -0.73, "hydrogen_bonds_accepted": 0, "angle_from_the_leaving_atom": 175}]}, {"point": "saddle 1", "what": "Between the two ends of its descents, Ti6–F10 forms and H15 moves from F10 to O3.", "unstable_mode_per_cm": "215i", "that_mode_mostly_changes": ["O3–H15", "Ti6–F10", "F10–H15"], "free_energy_at_25_C_kJ_per_mol": {"ωB97M-V": -16.5, "PBE0-D3(BJ)": -2.3, "r²SCAN-D4": -27.7, "LC-ωPBE-D3(BJ)": 1.3, "ωB97M-V in C-PCM": -37.3}, "energy_without_thermal_terms_by_ωB97M-V_kJ_per_mol": -96.8, "centre": "Ti6", "centre's_charge": 1.58, "centre's_neighbours": [{"atoms": "Ti6–O5", "group": "O(Ti), which leaves", "length_ang": 1.922, "bond_order": 0.69, "charge": -0.75, "hydrogen_bonds_accepted": 0}, {"atoms": "Ti6–F7", "group": "F", "length_ang": 1.893, "bond_order": 0.58, "charge": -0.57, "hydrogen_bonds_accepted": 1, "angle_from_the_leaving_atom": 89}, {"atoms": "Ti6–F8", "group": "F", "length_ang": 1.855, "bond_order": 0.69, "charge": -0.56, "hydrogen_bonds_accepted": 0, "angle_from_the_leaving_atom": 162}, {"atoms": "Ti6–F9", "group": "F", "length_ang": 1.88, "bond_order": 0.62, "charge": -0.58, "hydrogen_bonds_accepted": 1, "angle_from_the_leaving_atom": 88}, {"atoms": "Ti6–F10", "group": "FH", "length_ang": 2.493, "bond_order": 0.13, "charge": -0.59, "hydrogen_bonds_accepted": 0, "angle_from_the_leaving_atom": 81}, {"atoms": "Ti6–O11", "group": "OH", "length_ang": 1.811, "bond_order": 1.04, "charge": -0.75, "hydrogen_bonds_accepted": 0, "angle_from_the_leaving_atom": 100}], "other_changing_bonds": [{"atoms": "O3–H15", "length_ang": 1.273, "bond_order": 0.36}, {"atoms": "F10–H15", "length_ang": 1.097, "bond_order": 0.45}]}, {"point": "intermediate 1", "what": "an intermediate with the bond whole, and a new group other than water on the metal", "molecules": "Ti₂H₉O₇F₄⁻", "free_energy_at_25_C_kJ_per_mol": {"ωB97M-V": -74.7, "PBE0-D3(BJ)": -47.7, "r²SCAN-D4": -76.2, "LC-ωPBE-D3(BJ)": -52.9, "ωB97M-V in C-PCM": -97.1}, "energy_without_thermal_terms_by_ωB97M-V_kJ_per_mol": -160.5, "centre": "Ti6", "centre's_charge": 1.56, "centre's_neighbours": [{"atoms": "Ti6–O5", "group": "O(Ti), which leaves", "length_ang": 1.745, "bond_order": 1.27, "charge": -0.72, "hydrogen_bonds_accepted": 0}, {"atoms": "Ti6–F7", "group": "F", "length_ang": 1.863, "bond_order": 0.66, "charge": -0.58, "hydrogen_bonds_accepted": 0, "angle_from_the_leaving_atom": 102}, {"atoms": "Ti6–F8", "group": "F", "length_ang": 1.921, "bond_order": 0.53, "charge": -0.6, "hydrogen_bonds_accepted": 1, "angle_from_the_leaving_atom": 97}, {"atoms": "Ti6–F9", "group": "F", "length_ang": 1.93, "bond_order": 0.51, "charge": -0.6, "hydrogen_bonds_accepted": 1, "angle_from_the_leaving_atom": 95}, {"atoms": "Ti6–F10", "group": "F", "length_ang": 1.865, "bond_order": 0.66, "charge": -0.58, "hydrogen_bonds_accepted": 0, "angle_from_the_leaving_atom": 101}, {"atoms": "Ti6–O13", "group": "OH₂", "length_ang": 2.468, "bond_order": 0.15, "charge": -0.75, "hydrogen_bonds_accepted": 0, "angle_from_the_leaving_atom": 176}], "imaginary_modes_counted_as_real_per_cm": ["59i"]}, {"point": "saddle 2", "what": "Between the two ends of its descents, H16 moves from O12 to O5, H19 moves from O4 to O13 and H20 moves from O13 to O12.", "unstable_mode_per_cm": "589i", "that_mode_mostly_changes": ["O13–H20", "O12–H20"], "free_energy_at_25_C_kJ_per_mol": {"ωB97M-V": -14.1, "PBE0-D3(BJ)": -11.0, "r²SCAN-D4": -33.3, "LC-ωPBE-D3(BJ)": -4.9, "ωB97M-V in C-PCM": -32.7}, "energy_without_thermal_terms_by_ωB97M-V_kJ_per_mol": -98.4, "centre": "Ti6", "centre's_charge": 1.6, "centre's_neighbours": [{"atoms": "Ti6–O5", "group": "O(Ti), which leaves", "length_ang": 1.875, "bond_order": 0.81, "charge": -0.82, "hydrogen_bonds_accepted": 1}, {"atoms": "Ti6–F7", "group": "F", "length_ang": 1.833, "bond_order": 0.74, "charge": -0.54, "hydrogen_bonds_accepted": 0, "angle_from_the_leaving_atom": 98}, {"atoms": "Ti6–F8", "group": "F", "length_ang": 1.887, "bond_order": 0.62, "charge": -0.6, "hydrogen_bonds_accepted": 0, "angle_from_the_leaving_atom": 166}, {"atoms": "Ti6–F9", "group": "F", "length_ang": 1.873, "bond_order": 0.65, "charge": -0.58, "hydrogen_bonds_accepted": 0, "angle_from_the_leaving_atom": 91}, {"atoms": "Ti6–F10", "group": "F", "length_ang": 1.88, "bond_order": 0.63, "charge": -0.59, "hydrogen_bonds_accepted": 0, "angle_from_the_leaving_atom": 90}, {"atoms": "Ti6–O11", "group": "OH₂", "length_ang": 2.197, "bond_order": 0.29, "charge": -0.73, "hydrogen_bonds_accepted": 0, "angle_from_the_leaving_atom": 85}], "other_changing_bonds": [{"atoms": "O4–H19", "length_ang": 1.518, "bond_order": 0.2}, {"atoms": "O5–H16", "length_ang": 1.552, "bond_order": 0.16}, {"atoms": "O12–H16", "length_ang": 1.025, "bond_order": 0.66}, {"atoms": "O12–H20", "length_ang": 1.178, "bond_order": 0.45}, {"atoms": "O13–H19", "length_ang": 1.032, "bond_order": 0.64}, {"atoms": "O13–H20", "length_ang": 1.243, "bond_order": 0.39}]}, {"point": "intermediate 2", "what": "an intermediate with the bond whole, and a new group other than water on the metal", "molecules": "Ti₂H₇O₆F₄⁻ + H₂O", "free_energy_at_25_C_kJ_per_mol": {"ωB97M-V": -55.5, "PBE0-D3(BJ)": -32.0, "r²SCAN-D4": -54.0, "LC-ωPBE-D3(BJ)": -41.3, "ωB97M-V in C-PCM": -77.9}, "energy_without_thermal_terms_by_ωB97M-V_kJ_per_mol": -149.0, "centre": "Ti6", "centre's_charge": 1.62, "centre's_neighbours": [{"atoms": "Ti6–O5", "group": "OH(Ti), which leaves", "length_ang": 2.069, "bond_order": 0.42, "charge": -0.82, "hydrogen_bonds_accepted": 0}, {"atoms": "Ti6–F7", "group": "F", "length_ang": 1.879, "bond_order": 0.62, "charge": -0.57, "hydrogen_bonds_accepted": 0, "angle_from_the_leaving_atom": 79}, {"atoms": "Ti6–F8", "group": "F", "length_ang": 1.843, "bond_order": 0.72, "charge": -0.54, "hydrogen_bonds_accepted": 0, "angle_from_the_leaving_atom": 174}, {"atoms": "Ti6–F9", "group": "F", "length_ang": 1.849, "bond_order": 0.7, "charge": -0.56, "hydrogen_bonds_accepted": 0, "angle_from_the_leaving_atom": 88}, {"atoms": "Ti6–F10", "group": "F", "length_ang": 1.918, "bond_order": 0.55, "charge": -0.58, "hydrogen_bonds_accepted": 1, "angle_from_the_leaving_atom": 88}, {"atoms": "Ti6–O11", "group": "OH", "length_ang": 1.926, "bond_order": 0.7, "charge": -0.83, "hydrogen_bonds_accepted": 1, "angle_from_the_leaving_atom": 90}]}, {"point": "saddle 3", "what": "Between the two ends of its descents, Ti6–O5 breaks.", "unstable_mode_per_cm": "59i", "that_mode_mostly_changes": ["O5–Ti6"], "free_energy_at_25_C_kJ_per_mol": {"ωB97M-V": -21.0, "PBE0-D3(BJ)": -12.2, "r²SCAN-D4": -27.3, "LC-ωPBE-D3(BJ)": -6.4, "ωB97M-V in C-PCM": -38.5}, "energy_without_thermal_terms_by_ωB97M-V_kJ_per_mol": -101.2, "centre": "Ti6", "centre's_charge": 1.64, "centre's_neighbours": [{"atoms": "Ti6–O5", "group": "OH(Ti), which leaves", "length_ang": 3.218, "bond_order": 0.04, "charge": -0.78, "hydrogen_bonds_accepted": 0}, {"atoms": "Ti6–F7", "group": "F", "length_ang": 1.832, "bond_order": 0.71, "charge": -0.55, "hydrogen_bonds_accepted": 0, "angle_from_the_leaving_atom": 70}, {"atoms": "Ti6–F8", "group": "F", "length_ang": 1.869, "bond_order": 0.64, "charge": -0.56, "hydrogen_bonds_accepted": 1, "angle_from_the_leaving_atom": 80}, {"atoms": "Ti6–F9", "group": "F", "length_ang": 1.871, "bond_order": 0.64, "charge": -0.55, "hydrogen_bonds_accepted": 1, "angle_from_the_leaving_atom": 83}, {"atoms": "Ti6–F10", "group": "F", "length_ang": 1.864, "bond_order": 0.63, "charge": -0.55, "hydrogen_bonds_accepted": 1, "angle_from_the_leaving_atom": 76}, {"atoms": "Ti6–O11", "group": "OH", "length_ang": 1.793, "bond_order": 1.08, "charge": -0.73, "hydrogen_bonds_accepted": 0, "angle_from_the_leaving_atom": 177}]}, {"point": "the products' complex", "molecules": "TiH₃O₂F₄⁻ + TiH₆O₅", "free_energy_at_25_C_kJ_per_mol": {"ωB97M-V": -48.8, "PBE0-D3(BJ)": -27.5, "r²SCAN-D4": -51.3, "LC-ωPBE-D3(BJ)": -28.3, "ωB97M-V in C-PCM": -68.7}, "energy_without_thermal_terms_by_ωB97M-V_kJ_per_mol": -132.4, "centre": "Ti6", "centre's_charge": 1.61, "centre's_neighbours": [{"atoms": "Ti6–O5", "group": "OH(Ti), which leaves", "length_ang": 6.346, "bond_order": 0, "charge": -0.84, "hydrogen_bonds_accepted": 0}, {"atoms": "Ti6–F7", "group": "F", "length_ang": 1.849, "bond_order": 0.7, "charge": -0.56, "hydrogen_bonds_accepted": 0}, {"atoms": "Ti6–F8", "group": "F", "length_ang": 1.852, "bond_order": 0.68, "charge": -0.57, "hydrogen_bonds_accepted": 0}, {"atoms": "Ti6–F9", "group": "F", "length_ang": 1.904, "bond_order": 0.56, "charge": -0.57, "hydrogen_bonds_accepted": 1}, {"atoms": "Ti6–F10", "group": "F", "length_ang": 1.894, "bond_order": 0.59, "charge": -0.57, "hydrogen_bonds_accepted": 1}, {"atoms": "Ti6–O11", "group": "OH₂", "length_ang": 2.259, "bond_order": 0.25, "charge": -0.74, "hydrogen_bonds_accepted": 0}, {"atoms": "Ti6–O12", "group": "OH", "length_ang": 1.829, "bond_order": 0.99, "charge": -0.78, "hydrogen_bonds_accepted": 0}]}], "barrier": {"at_25_C_kJ_per_mol": {"ωB97M-V": 60.6, "PBE0-D3(BJ)": 36.8, "r²SCAN-D4": 48.9, "LC-ωPBE-D3(BJ)": 48.0, "ωB97M-V in C-PCM": 64.4}, "range_over_the_methods_kJ_per_mol": 27.6, "that_range_as_percent_of_ωB97M-V's_barrier": 46, "by_ωB97M-V_it_runs": "from intermediate 1 to saddle 2", "its_parts_by_ωB97M-V_kJ_per_mol": {"energy_in_a_vacuum": 74.5, "the_continuum": -12.4, "zero_point_energy": -5.6, "thermal_enthalpy": -6.6, "minus_T_times_entropy": 10.6}, "the_same_rise_by_the_structures'_B3LYP-D4_kJ_per_mol": 34.6}, "rates": [{"celsius": 25, "barrier_by_ωB97M-V_kJ_per_mol": 60.6, "log10_of_the_rate_per_second_with_1_mol_per_L_of_etchant": {"ωB97M-V": 2.2, "PBE0-D3(BJ)": 6.4, "r²SCAN-D4": 4.2, "LC-ωPBE-D3(BJ)": 4.4, "ωB97M-V in C-PCM": 1.5}}, {"celsius": 80, "barrier_by_ωB97M-V_kJ_per_mol": 62.7, "log10_of_the_rate_per_second_with_1_mol_per_L_of_etchant": {"ωB97M-V": 3.6, "PBE0-D3(BJ)": 7.1, "r²SCAN-D4": 5.5, "LC-ωPBE-D3(BJ)": 5.5, "ωB97M-V in C-PCM": 3.0}}], "net_reaction": {"about": "That bond's reaction with the neutral reagent, between separate molecules in the continuum with no explicit water, each at 1 mol/L but for water, which is pure. Against eight measured equilibria, ωB97M-V's net reactions are 28 kJ/mol (109%) too favourable for the four in which HF replaces a borate's OH, and 6 (47%) off on average for the rest. Against the NBS tables (Wagman et al., J. Phys. Chem. Ref. Data 11, Suppl. 2, 1982), ωB97M-V in SMD hydrates a lone HF 14 kJ/mol (43%) too weakly, and a water 4 kJ/mol (16%) too strongly, which by itself makes the side with HF too high.", "smiles": "F + [OH][Ti]([OH])([OH])[O][Ti]([F])([F])[F] >> [F][Ti]([F])([F])[F] + [OH][Ti]([OH])([OH])[OH]", "free_energy_at_25_C_kJ_per_mol": {"ωB97M-V": -12.5, "PBE0-D3(BJ)": -8.9, "r²SCAN-D4": -14.8, "LC-ωPBE-D3(BJ)": -13.9, "CCSD(T)": 2.0, "ωB97M-V in C-PCM": -6.7}, "energy_without_thermal_terms_by_ωB97M-V_kJ_per_mol": 3.1}, "other_saddles_or_held_points": {"about": "These are the structures' own B3LYP-D4 energies, with no thermal terms, above the reactants' complex. None is on the paths above.", "list": [{"between": ["the products' complex", "intermediate 1"], "is_a_saddle": true, "energy_kJ_per_mol": 35.9, "changing_bonds_ang": ["O–Ti 2.90"]}, {"between": ["intermediate 1", "a side reaction's product"], "is_a_saddle": true, "energy_kJ_per_mol": 47.3, "changing_bonds_ang": ["Ti–F 2.15", "F–H 1.21", "O–H 1.15"]}]}, "starts_in_the_search": 10226, "series": ["MF₃–OM(OH)₃, in which what changes is the element M", "TiF₃–OTi(OH)₃ with each etchant"], "structures_ang": {"the separate cluster": ["O -1.407 1.266 -1.791", "Ti -0.388 0.017 -0.986", "O 1.245 -0.061 -1.739", "O -1.182 -1.597 -1.048", "O -0.177 0.498 0.816", "Ti 0.642 0.238 2.329", "F 2.309 0.868 2.196", "F -0.246 1.099 3.619", "F 0.688 -1.515 2.678", "H -2.267 1.127 -2.221", "H 1.584 0.486 -2.467", "H -0.802 -2.424 -1.386"], "the reactants' complex": ["O 1.569 2.187 0.801", "Ti 0.410 1.184 1.773", "O 1.514 0.772 3.185", "O -0.924 1.962 2.811", "O 0.121 -0.534 1.081", "Ti -0.320 -1.630 -0.231", "F 1.173 -2.717 -0.329", "F -1.317 -2.847 0.706", "F -1.798 -0.667 -0.861", "F 0.792 1.994 -1.688", "O 0.743 -0.512 -1.726", "O -1.049 1.804 0.103", "O -0.894 -2.896 -2.077", "H 1.430 2.221 -0.186", "H 1.197 0.363 4.006", "H -1.620 2.433 2.326", "H 1.657 -0.809 -1.849", "H 0.766 0.510 -1.722", "H -1.586 1.033 -0.166", "H -0.465 1.971 -0.689", "H -1.233 -2.390 -2.832", "H -0.167 -3.433 -2.433"], "saddle 1": ["O 1.282 1.934 0.439", "Ti -0.850 1.376 0.047", "O -0.685 0.608 1.868", "O -0.963 3.134 -0.535", "O -0.220 0.080 -0.981", "Ti -0.297 -1.835 -1.126", "F 1.573 -1.887 -0.832", "F -0.361 -3.639 -0.704", "F -2.137 -1.725 -0.761", "F -0.207 -1.653 1.358", "O -0.331 -1.998 -2.930", "O -2.652 1.008 -0.072", "O 2.801 -0.212 0.874", "H 1.870 1.155 0.659", "H -0.420 -0.618 1.650", "H -0.174 3.645 -0.772", "H -0.352 -1.223 -3.517", "H 2.374 -0.872 0.281", "H -2.847 0.066 -0.249", "H 1.425 2.592 1.137", "H -1.499 0.623 2.396", "H 2.669 -0.559 1.769"], "intermediate 1": ["O 0.713 1.653 -2.483", "Ti 1.371 0.374 -1.311", "O 2.899 1.202 -0.677", "O 2.186 -0.727 -2.551", "O 0.234 0.942 0.170", "Ti -0.990 0.596 1.365", "F -0.275 1.359 2.906", "F -2.146 -0.431 0.224", "F -0.233 -1.095 1.908", "F -2.122 2.060 1.136", "O -0.459 -0.920 -1.779", "O 1.668 -1.345 0.086", "O -2.738 -0.068 2.976", "H 0.181 2.381 -2.127", "H 2.822 1.998 -0.129", "H 1.978 -1.654 -2.740", "H -1.188 -0.779 -1.129", "H -0.834 -0.717 -2.649", "H 0.993 -1.374 0.809", "H 1.662 -2.221 -0.330", "H -2.373 -0.524 3.751", "H -3.345 -0.711 2.575"], "saddle 2": ["O 0.917 3.087 0.344", "Ti -0.196 1.657 -0.099", "O -0.371 1.527 -1.982", "O -1.715 1.804 0.640", "O 0.595 0.030 0.386", "Ti 1.933 -1.065 -0.339", "F 2.929 -1.317 1.178", "F 3.021 -2.135 -1.449", "F 2.929 0.430 -0.869", "F 0.861 -2.576 -0.020", "O 0.845 -0.830 -2.233", "O -0.862 -1.367 1.985", "O -2.910 -0.098 1.831", "H 0.624 3.807 0.922", "H -1.240 1.590 -2.407", "H -0.251 -0.818 1.372", "H 0.366 0.046 -2.297", "H -0.904 -2.248 1.573", "H -2.515 0.713 1.329", "H -1.908 -0.829 1.919", "H 1.410 -0.899 -3.019", "H -3.557 -0.509 1.235"], "intermediate 2": ["O 0.857 2.189 -1.097", "Ti -0.934 1.321 -0.315", "O -1.986 1.761 -1.503", "O -0.948 2.621 1.046", "O -0.046 -0.390 -0.875", "Ti 1.648 -1.065 0.102", "F 0.950 0.134 1.369", "F 3.050 -1.663 1.138", "F 2.019 -2.073 -1.403", "F 0.590 -2.506 0.798", "O 2.667 0.402 -0.618", "O -2.057 -2.477 0.843", "O -2.208 0.138 0.887", "H 1.094 3.054 -0.727", "H -1.554 3.374 0.978", "H -0.176 -0.693 -1.786", "H 3.275 0.207 -1.348", "H -2.402 -2.850 0.018", "H -2.173 -0.869 0.848", "H -1.076 -2.582 0.788", "H 1.658 1.581 -0.966", "H -2.251 0.386 1.824"], "saddle 3": ["O 2.200 -3.276 0.863", "Ti 1.233 -1.979 -0.015", "O 2.298 -1.277 -1.330", "O -0.251 -2.756 -0.724", "O 0.674 -0.658 1.061", "Ti 0.533 2.141 -0.521", "F 1.591 2.325 0.964", "F -0.956 2.320 0.595", "F 2.013 1.441 -1.424", "F -0.503 0.976 -1.544", "O 0.484 3.740 -1.330", "O -1.867 0.016 1.687", "O -2.319 -0.989 -0.916", "H 2.101 -3.462 1.810", "H 2.275 -0.306 -1.470", "H -1.055 -2.183 -0.857", "H -0.096 4.465 -1.037", "H -1.726 0.957 1.452", "H -2.231 0.007 2.585", "H -0.249 -0.472 1.379", "H -2.387 -0.767 0.035", "H -1.762 -0.263 -1.264"], "the products' complex": ["O 1.524 -1.259 -0.825", "Ti 1.433 0.334 -1.694", "O 0.774 1.781 -0.685", "O 3.215 0.785 -1.660", "O 1.293 0.283 -3.551", "Ti -1.443 -0.689 2.091", "F -2.412 0.584 3.017", "F -0.374 -1.007 3.570", "F -2.072 0.072 0.463", "F -0.322 -1.798 1.041", "O 0.103 0.931 1.791", "O -2.684 -2.017 2.296", "O -0.782 0.002 -1.827", "H 0.848 -1.501 -0.148", "H 1.410 2.488 -0.492", "H 3.584 1.545 -2.138", "H 0.418 0.196 -3.958", "H 0.320 1.232 0.867", "H -3.496 -1.893 2.814", "H 0.952 0.744 2.218", "H -1.268 0.036 -0.965", "H -1.021 -0.850 -2.224"]}, "run_times": ["search by a learned potential (OrbMol-v2) plus a model of solvation, 6 runs (10 to 22 atoms): 97 to 2,099 s each on 16 vCPUs (AMD EPYC, Intel Xeon).", "convergence of saddles, with the descents to their ends, by B3LYP-D4 in C-PCM water, in PySCF, 10 runs (22 atoms): 435 to 2,068 s each on 8 vCPUs (AMD EPYC, Intel Xeon).", "relaxation of the lowest candidates by B3LYP-D4 in C-PCM water, in PySCF, 11 runs (12 to 22 atoms): 196 to 826 s each on 8 vCPUs (AMD EPYC, Intel Xeon).", "vibrations by B3LYP-D4 in C-PCM water, in PySCF, 11 runs (12 to 22 atoms): 224 to 1,274 s each on 16 vCPUs (AMD EPYC, Intel Xeon).", "def2-TZVPD single points in PySCF, in four functionals in SMD water, and in ωB97M-V also in C-PCM and a vacuum, 16 runs (22 atoms): 580 to 1,012 s each on 8 vCPUs (AMD EPYC, Intel Xeon).", "relaxation of the lowest candidates by B3LYP-D4 in C-PCM water, in PySCF, 4 runs (2 to 10 atoms): 12 to 163 s each on 4 vCPUs (AMD EPYC, Intel Xeon).", "vibrations by B3LYP-D4 in C-PCM water, in PySCF, 4 runs (2 to 10 atoms): 7 to 149 s each on 4 vCPUs (AMD EPYC, Intel Xeon).", "search by a learned potential (OrbMol-v2) plus a model of solvation, 3 runs (2 to 9 atoms): 11 to 205 s each on 4 vCPUs (AMD EPYC, Intel Xeon).", "def2-TZVPD single points in PySCF, in four functionals in SMD water, and in ωB97M-V also in C-PCM and a vacuum, 5 runs (2 to 12 atoms): 11 to 617 s each on 4 vCPUs (AMD EPYC, Intel Xeon)."]}